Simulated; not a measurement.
{"material": "amorphous Ti₀.₈Nb₀.₂O₂.₁ on SiGe₃", "family": "amorphous insulators on silicon, germanium and other cubic channels", "design": {"channel": "SiGe3", "host": "Ti", "guest": "Nb", "share": 0.2, "nitrogen": 0}, "what": "one cell of amorphous Ti₀.₈Nb₀.₂O₂.₁", "formula": "Nb6Ti24O63", "method": "Quenched from the melt with the learned potential PET-MAD, which also gave the vibrations, and relaxed with its cell in r²SCAN (our DFT code). The gap with vibrations is from one snapshot, so its difference from the gap at rest is noisy. A gap is at Γ. It passes over one filled level for every 20 anions, and up to as many empty ones that are spread over fewer than ten atoms. The optical permittivity is from r²SCAN in VASP.", "check_against_measurements": {"summary": "This method failed its check, against internal photoemission from one group on 12 channels and photoemission from seven groups on silicon. Between channels, a change in the insulator's conduction edge over the channel's valence edge was 0.68 eV off (root mean square), where 0.5 was allowed and predicting no change gives 0.70. A change of insulator was 0.69 eV off for electrons, against 0.64, and 0.87 for holes, against 0.92. Without silica, both were about twice as far off as predicting no change. Against internal photoemission, the conduction edges of insulators other than silica lay 0.5 eV too low on silicon, on average, and 0.5 eV too high on germanium. Barriers for holes were 0.7 eV too high on average, and Al₂O₃'s and HfO₂'s on silicon 0.9 to 2.3 eV too high. Nine of the alloy channels weren't compared, SiGe among them. The channel's gap, which the barrier for electrons subtracts, is unchecked, as are the density, the permittivity and the bonds.", "properties": {}}, "caveats": ["By our own rule, a cell is partly crystallised if its cations' strongest Bragg peak is over half a perfect crystal's. Glassy ones have 0.15 to 0.4 of it, and some lie between.", "The hybrid's gaps of these glasses can miss those of real films by about 2 eV either way. Silica's is 9.9 eV against a measured 8.9 (Afanas'ev and Stesmans, 2000)."], "quench_ps": 14.1, "partly_crystallised": false, "density_g_cm3": 3.488, "optical_permittivity_zz": 4.632, "gap_ev": {"r2scan": 3.329, "hse06": 4.342, "dielectric_dependent_pbe0": 4.788, "dielectric_dependent_pbe0_with_vibrations": 4.613}, "cations": {"Nb": {"anions_around": 5.667, "median_bond_angstrom": 1.952}, "Ti": {"anions_around": 5.417, "median_bond_angstrom": 1.933}}, "largest_force_left_ev_angstrom": 0.046, "structure_from_learned_potential": {"lattice_angstrom": [[10.931, 0.0, 0.0], [0.0, 10.931, 0.0], [0.0, 0.0, 10.931]], "sites_fractional": [["O", 0.2839, 0.541, 0.1356], ["O", 0.1241, 0.9617, 0.3586], ["O", 0.8517, 0.0449, 0.6605], ["Ti", 0.6279, 0.4197, 0.6059], ["O", 0.9112, 0.6084, 0.4868], ["Ti", 0.5326, 0.1052, 0.3355], ["Ti", 0.0618, 0.6376, 0.553], ["Ti", 0.5539, 0.1482, 0.6728], ["O", 0.8792, 0.9368, 0.8829], ["O", 0.829, 0.5277, 0.9705], ["O", 0.1864, 0.0598, 0.6282], ["O", 0.5483, 0.177, 0.9765], ["O", 0.341, 0.5154, 0.7545], ["Ti", 0.8082, 0.1917, 0.1537], ["Ti", 0.8363, 0.206, 0.6768], ["O", 0.2836, 0.6352, 0.5565], ["O", 0.1863, 0.7095, 0.9519], ["O", 0.0207, 0.4509, 0.3255], ["O", 0.3557, 0.1053, 0.3367], ["Ti", 0.5647, 0.7563, 0.9475], ["Ti", 0.3882, 0.6778, 0.6804], ["O", 0.2419, 0.7719, 0.208], ["O", 0.5881, 0.9556, 0.3885], ["O", 0.3045, 0.8063, 0.7456], ["O", 0.0583, 0.7229, 0.7], ["O", 0.3471, 0.9238, 0.498], ["O", 0.9598, 0.2429, 0.792], ["Ti", 0.6991, 0.5319, 0.0812], ["O", 0.1173, 0.4731, 0.5617], ["O", 0.5001, 0.109, 0.5221], ["Nb", 0.9852, 0.9913, 0.0102], ["O", 0.6631, 0.6899, 0.0682], ["O", 0.9605, 0.2775, 0.5666], ["O", 0.7519, 0.838, 0.6323], ["O", 0.5503, 0.4863, 0.2034], ["Ti", 0.167, 0.2784, 0.0233], ["O", 0.1716, 0.2848, 0.1972], ["O", 0.7645, 0.3603, 0.785], ["O", 0.4748, 0.4675, 0.5671], ["O", 0.3218, 0.3632, 0.9519], ["Ti", 0.3544, 0.356, 0.7807], ["O", 0.4208, 0.8387, 0.0236], ["O", 0.9303, 0.2171, 0.2599], ["O", 0.1749, 0.2123, 0.4197], ["Ti", 0.0587, 0.2925, 0.3268], ["Ti", 0.659, 0.7089, 0.6877], ["Ti", 0.1536, 0.793, 0.8125], ["O", 0.8417, 0.0427, 0.0998], ["O", 0.4474, 0.6206, 0.0071], ["O", 0.0771, 0.1362, 0.0232], ["Nb", 0.9085, 0.4028, 0.8835], ["Ti", 0.099, 0.806, 0.2813], ["O", 0.0107, 0.4676, 0.7655], ["Ti", 0.902, 0.5653, 0.325], ["Ti", 0.5072, 0.9225, 0.5298], ["Nb", 0.4166, 0.457, 0.0803], ["O", 0.3167, 0.063, 0.9606], ["O", 0.7936, 0.2816, 0.01], ["Ti", 0.6256, 0.3769, 0.3118], ["O", 0.3937, 0.1366, 0.7482], ["Nb", 0.2352, 0.0858, 0.789], ["Ti", 0.3039, 0.7067, 0.0681], ["O", 0.2973, 0.4241, 0.3817], ["Ti", 0.3239, 0.2751, 0.3089], ["Nb", 0.7456, 0.9475, 0.7709], ["Ti", 0.2298, 0.0394, 0.4517], ["Ti", 0.3005, 0.4675, 0.5387], ["O", 0.706, 0.5554, 0.659], ["O", 0.6973, 0.1349, 0.7963], ["O", 0.962, 0.6952, 0.2513], ["O", 0.1831, 0.2453, 0.8248], ["Ti", 0.647, 0.285, 0.9022], ["O", 0.0399, 0.8829, 0.118], ["O", 0.1201, 0.9543, 0.8579], ["Ti", 0.0754, 0.3367, 0.6687], ["O", 0.5112, 0.0367, 0.1782], ["O", 0.5175, 0.7506, 0.5832], ["O", 0.6901, 0.438, 0.4456], ["O", 0.496, 0.2866, 0.3712], ["Nb", 0.4735, 0.0207, 0.0164], ["O", 0.6817, 0.2487, 0.5924], ["O", 0.6748, 0.211, 0.2575], ["O", 0.573, 0.9757, 0.6877], ["O", 0.7115, 0.7726, 0.8386], ["O", 0.3972, 0.3004, 0.1612], ["O", 0.2621, 0.3244, 0.6363], ["O", 0.5277, 0.3215, 0.7575], ["O", 0.7792, 0.4797, 0.2236], ["O", 0.5924, 0.4282, 0.9826], ["O", 0.5204, 0.6775, 0.7986], ["O", 0.6017, 0.9369, 0.9283], ["O", 0.1125, 0.7327, 0.4305], ["O", 0.0455, 0.3774, 0.0014]]}, "structure_after_r2scan": {"lattice_angstrom": [[10.787, -0.372, 0.114], [-0.372, 10.928, 0.165], [0.114, 0.165, 10.978]], "sites_fractional": [["O", 0.2797, 0.5279, 0.132], ["O", 0.1076, 0.9488, 0.362], ["O", 0.8552, 0.0584, 0.6604], ["Ti", 0.6369, 0.4297, 0.592], ["O", 0.9168, 0.5869, 0.518], ["Ti", 0.5178, 0.1026, 0.3241], ["Ti", 0.0761, 0.6296, 0.5611], ["Ti", 0.5538, 0.1541, 0.6631], ["O", 0.8688, 0.9734, 0.8963], ["O", 0.8574, 0.5346, 0.957], ["O", 0.1856, 0.0439, 0.6336], ["O", 0.5445, 0.1771, 0.9644], ["O", 0.3622, 0.5143, 0.7345], ["Ti", 0.8159, 0.2369, 0.1704], ["Ti", 0.8373, 0.2194, 0.6729], ["O", 0.2884, 0.6418, 0.555], ["O", 0.1828, 0.6982, 0.9549], ["O", 0.0043, 0.4489, 0.3409], ["O", 0.3386, 0.0981, 0.3375], ["Ti", 0.5734, 0.754, 0.9539], ["Ti", 0.3829, 0.6869, 0.6867], ["O", 0.2124, 0.7612, 0.1986], ["O", 0.5766, 0.958, 0.3814], ["O", 0.2982, 0.8103, 0.7513], ["O", 0.0603, 0.7154, 0.7049], ["O", 0.3392, 0.918, 0.5017], ["O", 0.9659, 0.2458, 0.7867], ["Ti", 0.7206, 0.5167, 0.0594], ["O", 0.1281, 0.4666, 0.5542], ["O", 0.5, 0.1133, 0.5151], ["Nb", 0.9876, 0.0064, 0.02], ["O", 0.6735, 0.6706, 0.0594], ["O", 0.9703, 0.2818, 0.5586], ["O", 0.7508, 0.8543, 0.6318], ["O", 0.5484, 0.473, 0.1923], ["Ti", 0.1785, 0.2805, 0.0691], ["O", 0.1367, 0.28, 0.2309], ["O", 0.7852, 0.3697, 0.7776], ["O", 0.4895, 0.4593, 0.5368], ["O", 0.3309, 0.3644, 0.9392], ["Ti", 0.3665, 0.3488, 0.7717], ["O", 0.4321, 0.8258, 0.0405], ["O", 0.8998, 0.2227, 0.3136], ["O", 0.1691, 0.1986, 0.4363], ["Ti", 0.0305, 0.2925, 0.3834], ["Ti", 0.6589, 0.7209, 0.69], ["Ti", 0.1457, 0.7905, 0.8217], ["O", 0.878, 0.0999, 0.1091], ["O", 0.4444, 0.6151, 0.999], ["O", 0.129, 0.1261, 0.0318], ["Nb", 0.9331, 0.4008, 0.887], ["Ti", 0.0736, 0.7968, 0.2837], ["O", 0.0567, 0.4623, 0.7741], ["Ti", 0.8794, 0.5465, 0.364], ["Ti", 0.5013, 0.9268, 0.5287], ["Nb", 0.418, 0.4558, 0.0686], ["O", 0.33, 0.023, 0.9289], ["O", 0.7911, 0.2935, 0.9993], ["Ti", 0.6253, 0.3766, 0.3013], ["O", 0.3953, 0.1567, 0.7405], ["Nb", 0.2319, 0.0808, 0.7885], ["Ti", 0.2957, 0.6969, 0.0733], ["O", 0.2981, 0.4221, 0.3791], ["Ti", 0.299, 0.2685, 0.3179], ["Nb", 0.7458, 0.9606, 0.7736], ["Ti", 0.2178, 0.0267, 0.4548], ["Ti", 0.3129, 0.4758, 0.5314], ["O", 0.6997, 0.5687, 0.6559], ["O", 0.6969, 0.1456, 0.788], ["O", 0.9257, 0.6861, 0.2807], ["O", 0.1881, 0.2402, 0.8086], ["Ti", 0.6569, 0.2906, 0.8908], ["O", 0.0083, 0.8826, 0.1244], ["O", 0.1071, 0.9491, 0.8643], ["Ti", 0.0951, 0.3337, 0.6733], ["O", 0.4889, 0.0402, 0.1721], ["O", 0.5165, 0.7563, 0.5852], ["O", 0.7113, 0.4613, 0.4217], ["O", 0.4857, 0.2814, 0.3497], ["Nb", 0.4779, 0.0134, 0.0081], ["O", 0.6915, 0.2632, 0.5799], ["O", 0.6647, 0.209, 0.2462], ["O", 0.5694, 0.9836, 0.6862], ["O", 0.7219, 0.7806, 0.8398], ["O", 0.3463, 0.2937, 0.1494], ["O", 0.274, 0.3274, 0.6259], ["O", 0.5432, 0.3344, 0.7437], ["O", 0.782, 0.426, 0.1985], ["O", 0.5976, 0.4335, 0.9689], ["O", 0.5165, 0.7005, 0.8025], ["O", 0.6115, 0.9381, 0.9295], ["O", 0.1098, 0.7231, 0.4292], ["O", 0.0436, 0.3585, 0.0133]]}, "run_times": ["r²SCAN and HSE06 on the channel's crystal in our DFT code (8 atoms): 227 s on 16 vCPUs (AMD EPYC).", "melt, quench and vibrations of the glass with PET-MAD, 6 runs (93 atoms): 1,350 to 1,424 s each on 4 vCPUs (AMD EPYC).", "r²SCAN relaxation of the glass in our DFT code, 6 runs (93 atoms): 85 to 488 s each on 16 vCPUs (AMD EPYC, Intel Xeon).", "levels of the glass in our DFT code, once with HSE06 and twice with dielectric-dependent PBE0, 6 runs (93 atoms): 209 to 400 s each on 16 vCPUs (AMD EPYC, Intel Xeon).", "melt and quench of the insulator on the channel with PET-MAD, 10 runs (228 atoms): 442 to 1,619 s each on 16 vCPUs (AMD EPYC, Intel Xeon).", "r²SCAN relaxation of the stack in our DFT code, 10 runs (228 atoms): 303 to 795 s each on 16 vCPUs (Intel Xeon)."]}